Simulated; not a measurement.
{"formula": "ScAuSi", "space_group": "P-6m2", "property": "plasma frequency and Fermi velocity", "method": {"name": "r²SCAN", "program": "The DFT code and BoltzTraP2 26.3.1", "known_error": "In our tests on 28 metals, its plasma frequencies missed the measured ones by 13% in the median and were mostly too high, most of all in the magnets Fe and FeSn, at 1.7 and 2.6 times the measured."}, "notes": ["BoltzTraP2 interpolated the bands from 416 irreducible k-points. The sums over the Fermi surface are at 300 K, without spin–orbit coupling. The plasma frequency is Drude's, unscreened. All electrons are taken to have one mean free path λ, which isn't calculated. Correlations that make electrons heavier are left out."], "caution": "Some of these results are doubtful; see the notes after them.", "values": {"plasma_frequency_eV": 1.47, "rms_fermi_velocity_1e5_m_per_s": 3.86, "resistivity_times_mean_free_path_1e-16_ohm_m2": 112, "lowest_plasma_frequency_eV": 1.19, "highest_plasma_frequency_eV": 1.6, "resistivity_times_mean_free_path_along_best_axis_1e-16_ohm_m2": 108, "resistivity_times_mean_free_path_along_worst_axis_1e-16_ohm_m2": 121}, "structure": {"cell": {"a": 4.222, "c": 6.87}, "sites": [["Sc", "1a", 0, 0, 0], ["Sc", "1b", 0, 0, 0.5], ["Au", "2h", "1/3", "2/3", 0.2146], ["Si", "2i", "2/3", "1/3", 0.296]], "relaxed_in": "r²SCAN", "starting_structure": "a measured one from the Crystallography Open Database"}, "ground_state": {"method": "r²SCAN", "program": "dft", "energy_above_hull_meV_per_atom": 0, "magnetic_order": "none"}, "notes_on_the_results": {"notes": ["The plasma frequency is 1.60 eV in the ab plane and 1.19 along c, with a root mean square of 1.47.", "The resistivity times λ is 108 × 10⁻¹⁶ Ω m² in the ab plane and 121 along c, with a harmonic mean of 112.", "In this method it has few carriers, whose number rests on a slight overlap of the bands, so these figures are only rough.", "The remaining notes are on the crystal's structure and ground state.", "Spin–orbit coupling takes the ground state's density of states at the Fermi level from 0.12 to 0.15 per eV per atom."]}, "run_times": {"this_property": ["r²SCAN single point with band energies, 4 runs (6 atoms, 600 k-points): from 18 s (bands at 320 k-points) to 33 s (bands at 180 k-points) on 4 vCPUs, summing to 92 s.", "r²SCAN single point with band energies (6 atoms, 600 k-points, bands at 416 k-points): 15 s on 16 vCPUs (AMD EPYC).", "BoltzTraP2, band interpolation and Boltzmann transport, 3 runs (6 atoms, 4 bands): from 4 s (64 irreducible k-points) to 4 s (416 irreducible k-points) on 4 vCPUs (Intel Xeon), summing to 12 s.", "Together these used 11 vCPU-minutes."]}}